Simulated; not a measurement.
{"title": "A matched pair for the selective deposition of B-doped Si or SiGe: BCl₃, with no inhibitor, on H-terminated Si(110) and on SiO₂", "precursor": "BCl₃ [boron trichloride]", "series": ["Selective deposition: BCl₃ [boron trichloride], with no inhibitor, on two surfaces. The first is each member in turn, and the second is amorphous SiO₂ with 4.1 OH per nm²", "Selective deposition: each precursor, with no inhibitor, on two surfaces. The first is Si(110), with one H on each top Si atom, and the second is amorphous SiO₂ with 4.1 OH per nm²"], "method": "Plane-wave PAW DFT, on periodic slabs. Learned potentials quenched any glass and proposed the poses and paths, and r²SCAN+rVV10 refined the lowest, so it gives the structures, bond lengths and charges. The other functionals' energies are single points on those structures, with hybrids only where the slab has a gap. A lower pose or path may exist, and only a few sorts of first reaction were searched.", "known_errors": "Such calculations failed our test of whether they predict a measured selectivity. A kinetic rule, which we fixed beforehand, turned their energies into a call of growth on one surface, on the other, or with no selectivity. It was right for 22 of 50 published cases (44%), where always saying “no selectivity” is right for 25. Of the 25 selective cases it got 6 and had 3 backwards, and it called 9 of the other 25 selective. Where all the functionals agreed it was right for 19 of 38. On 24 further cases it got 11, as does that same guess. This tests the slabs, the energies and that rule together, and says nothing of any one energy's accuracy. The simpler comparisons of rates that are given here weren't tested themselves, and neither they nor the methods' agreement should be read as a forecast of whether or where a film grows. Each surface is one small, ideal patch, which is taken to stay as it is. A rate is that of the most reactive site that was found, however scarce, so a face with few such sites can seem as reactive as one with many. Steps, grain boundaries, dirt, later reactions, the precursor's decomposition in the gas and the growth of nuclei are left out, so a ratio of first steps' rates isn't a film's selectivity. This method's transition states missed our check against measurements: r²SCAN+rVV10 put 18 of 19, mostly of small molecules on silicon and metals, lower against the gas than experiments do, and was off by 0.38 eV on average (76% of their mean size, or 3.7 decades in a rate at 250 °C), and rev-vdW-DF2 by 0.30 eV (59%). A second check judged r²SCAN+rVV10's mean errors by pass marks that we fixed beforehand. Its measurements are mostly of small molecules, and its desorptions mostly of weakly bound ones, near 200 K. The 55 free-energy barriers to desorption from metals were 22% off, mostly too high, which passes, but is no better than guessing one value for all (rev-vdW-DF2 was 30% off, mostly too low, and misses). Without Au and Ag r²SCAN+rVV10's error is 32%, which would miss. The 31 on bare oxides and graphite were 18% off, which passes (rev-vdW-DF2 was 29% off, and misses). The 20 prefactors of desorption were 1.5 decades off, mostly too high, which only just passes, but is no better than guessing one value for all. The 16 free-energy barriers to a first reaction on metals were 26% off, mostly too low, which misses (rev-vdW-DF2 was 26% off, mostly too low, and misses). The 14 free-energy barriers to a layer's decomposition on metals were 51% off, mostly too high, which misses, and is no better than guessing one value for all (rev-vdW-DF2 was 50% off, and misses). The worst was four times too high, in a perfect layer that left its fragments no free site, and 3 more layers gave no value. The 10 chances that a precursor reacts at a collision were 4.2 decades off, too high in 8, which misses, and is no better than guessing one value for all (rev-vdW-DF2 was 4.0 decades off, too high in 8, and misses). About half of those references are our estimates from the dose that saturates a face, whereas the calculation is for its best site. The 12 chances that H₂ or CH₄ reacts at a collision with a metal were 1.6 decades off, too high in 12, which passes (rev-vdW-DF2 was 1.0 decades off, too high in 10, and passes). The 43 full layers' densities were 27% off, which misses. On metals the outcome was right for 42 of 43 molecules that react on heating, and 18 of 27 that leave whole, which misses. Another 5 of its slowest cases hadn't ended. No rate was checked for a precursor of Mo, Ru or Hf, on a native oxide, or for any precursor on a layer. The SiO₂ slab isn't in its lowest form. The values here count from the slab as it was prepared, unless they say otherwise.", "definitions": "Energies are electronic ones, in eV, with no zero-point term. A binding energy, a top and a reaction energy count from the surface and the molecule apart, and are negative where they lie lower. A reaction's top is its highest saddle, or what stands in for one, and its products may lie higher still. Its barrier is that top above the whole molecule's bound state, as it's given. No barrier was searched between that state and the gas or a path's start, so the desorption barrier is taken as the binding's size. A reaction's values are those of the site where its path was followed, and its product may lie lower at another. A table of the fastest reaction's rates takes each method's own fastest at each temperature. A star marks what is bound to the surface, and ·H a molecule or ligand that has taken up a hydrogen.", "rates": {"about": "Rates are by transition-state theory, from each named method's energies on r²SCAN+rVV10's structures, with a value for each temperature. The spread is the range of the methods' logarithms. rev-vdW-DF2 and optB88-vdW are close kin, so their agreement shows little. Gases are ideal, with their translation, rigid rotation, symmetry number and spin. Calculated vibrations are r²SCAN+rVV10's harmonic ones, of the whole molecule and of the surface's light atoms that it engages. A small imaginary one counts as real, and any under 50 cm⁻¹ is raised to that. Estimated vibrations come from a rule of ours, which turns a gas's rigid motions into soft vibrations and is fitted to calculated ones, so their prefactors are only typical ones. On 919 calculated states, most of them outside that fit, it misses the free energy's thermal part by 12% on average (about 13-fold in a rate at 280 °C), and by far more with bulky ligands, so it's shifted to match a like calculated state where there is one. Every site is taken to cover 0.2 nm², to match the calculated one, to ignore its neighbours and to trap each molecule that strikes it while it's empty. Desorption follows from that by detailed balance. “At once” marks a constant over kT/h, about 10¹³ s⁻¹, where this theory fails and no spread is given. A reaction's rate is how fast an unreacted site is converted for good, if that were its only reaction. A product can fall back until its by-product leaves, or until a further step uses it up, which is assumed to take a second. Only the time that a site spends unreacted is counted, so a rate can exceed that step's. The rate includes the wait for a molecule, so it can't exceed the collisions, and methods that all reach that limit may still differ on the barrier. Tunnelling, other conformers and a weakly bound molecule's free gliding are left out, so the spread isn't the whole error. These are single steps on an ideal face, and not rates of growth.", "celsius": [400, 500, 600], "pressures_Pa": {"precursor": 10}}, "surfaces": {"H-terminated Si(110)": {"is": "Si(110), with one H on each top Si atom", "slab's_band_edges_from_the_vacuum_eV": {"r²SCAN+rVV10": {"highest_filled": -5.3, "lowest_empty": -3.23}, "HSE06-D3(BJ)": {"highest_filled": -5.52, "lowest_empty": -3.02}}}, "SiO₂": {"is": "amorphous SiO₂ with 4.1 OH per nm²", "note": "This is one patch of 1.5 nm² of one glass, whose sites differ from each other and from other patches'. It has strained small rings, and hollows about 5 Å deep.", "slab's_band_edges_from_the_vacuum_eV": {"r²SCAN+rVV10": {"highest_filled": -8.15, "lowest_empty": -1.93}, "HSE06-D3(BJ)": {"highest_filled": -9.09, "lowest_empty": -1.75}}}}, "precursor_on_the_clean_surfaces": {"H-terminated Si(110)": {"cell": "1.25 nm², 84 atoms before the gas, 2×2 k-points and 510 eV", "whole_molecule": {"held_by": "no bond or hydrogen bond, going by distances", "shortest_distances_Å": {"its B to the face's H": 2.61}, "binding_energy_eV": {"r²SCAN+rVV10": -0.28, "rev-vdW-DF2": -0.28, "optB88-vdW": -0.39, "HSE06-D3(BJ)": -0.36, "ωB97M-V": -0.34, "spread": "0.11 eV (39%)"}, "vibrations": "calculated", "desorption": {"log10_rate_constant_per_second": {"r²SCAN+rVV10": ["at once", "at once", "at once"], "rev-vdW-DF2": ["at once", "at once", "at once"], "optB88-vdW": ["at once", "at once", "at once"], "HSE06-D3(BJ)": ["at once", "at once", "at once"], "ωB97M-V": ["at once", "at once", "at once"]}}}, "fastest_reaction_by_r²SCAN+rVV10_at_500_C": {"equation": "Si–H* + BCl₃ → Si–Cl* + BHCl₂", "sort": "a swap of its Cl for the hydrogen of the face's Si–H", "lengths_at_its_top_Å": {"Si–H, parting": 1.98, "Si–Cl, forming": 2.57, "B–H, forming": 1.27}, "barrier_eV": {"r²SCAN+rVV10": 1.01, "rev-vdW-DF2": 0.92, "optB88-vdW": 0.96, "HSE06-D3(BJ)": 0.97, "ωB97M-V": 1.09, "spread": "0.17 eV (17%)"}, "top_eV": {"r²SCAN+rVV10": 0.74, "rev-vdW-DF2": 0.64, "optB88-vdW": 0.57, "HSE06-D3(BJ)": 0.61, "ωB97M-V": 0.75, "spread": "0.18 eV (24%)"}, "reaction_energy_with_the_by_product_in_the_gas_eV": {"r²SCAN+rVV10": -0.2, "rev-vdW-DF2": -0.21, "optB88-vdW": -0.25, "HSE06-D3(BJ)": -0.26, "ωB97M-V": -0.26, "spread": "0.06 eV (30%)"}, "desorption_barrier_of_the_by_product_eV": {"r²SCAN+rVV10": 0.21, "rev-vdW-DF2": 0.21, "optB88-vdW": 0.28, "HSE06-D3(BJ)": 0.26, "ωB97M-V": 0.25, "spread": "0.07 eV (33%)"}, "vibrations": "calculated", "log10_prefactor_per_second_at_500_C": 11.4}, "log10_rate_of_the_fastest_reaction_per_site_per_second": {"r²SCAN+rVV10": [-5.9, -5.1, -4.4], "rev-vdW-DF2": [-5.2, -4.4, -3.8], "optB88-vdW": [-4.7, -4.0, -3.5], "HSE06-D3(BJ)": [-5.0, -4.3, -3.7], "ωB97M-V": [-6.0, -5.2, -4.5], "spread": [1.3, 1.2, 1.0]}, "other_reactions": [{"equation": "Si–H* + BCl₃ → Si–BCl₂* + HCl", "r²SCAN+rVV10": {"top_eV": 1.65, "reaction_energy_with_the_by_product_in_the_gas_eV": 0.84}}]}, "SiO₂": {"cell": "1.45 nm², 101 atoms before the gas, 1×1 k-points and 540 eV", "whole_molecule": {"held_by": "1 bond between its B and the face's O and 3 hydrogen bonds between its Cl and the face's H", "shortest_distances_Å": {"its B to the face's O": 1.53, "its Cl to the face's H": 2.31}, "its_most_stretched_bond": "B–Cl, by 9%", "bader_charge_of_the_bound_molecule_e": 0.01, "binding_energy_eV": {"r²SCAN+rVV10": -0.84, "rev-vdW-DF2": -0.71, "optB88-vdW": -0.78, "HSE06-D3(BJ)": -0.87, "ωB97M-V": -0.8, "spread": "0.16 eV (19%)"}, "vibrations": "calculated", "desorption": {"log10_prefactor_per_second_at_500_C": 16.9, "log10_rate_constant_per_second": {"r²SCAN+rVV10": [11.4, 12.1, 12.7], "rev-vdW-DF2": [12.3, 12.9, "at once"], "optB88-vdW": [11.9, 12.5, 13.0], "HSE06-D3(BJ)": [11.2, 11.9, 12.5], "ωB97M-V": [11.7, 12.4, 12.9], "spread": [1.1, 1.0, null]}}}, "fastest_reaction_by_r²SCAN+rVV10_at_500_C": {"equation": "O–H* + BCl₃ → O–BCl₂* + HCl", "sort": "exchange of its Cl with the face's O–H", "lengths_at_its_top_Å": {"O–H, parting": 1.05, "H–Cl, forming": 1.82, "B–O, forming": 1.42}, "barrier_eV": {"r²SCAN+rVV10": 0.3, "rev-vdW-DF2": 0.3, "optB88-vdW": 0.29, "HSE06-D3(BJ)": 0.38, "ωB97M-V": 0.37, "spread": "0.09 eV (30%)"}, "top_eV": {"r²SCAN+rVV10": -0.54, "rev-vdW-DF2": -0.41, "optB88-vdW": -0.49, "HSE06-D3(BJ)": -0.49, "ωB97M-V": -0.43, "spread": "0.13 eV (24%)"}, "reaction_energy_with_the_by_product_in_the_gas_eV": {"r²SCAN+rVV10": -0.47, "rev-vdW-DF2": -0.42, "optB88-vdW": -0.5, "HSE06-D3(BJ)": -0.47, "ωB97M-V": -0.54, "spread": "0.12 eV (26%)"}, "the_same_with_the_product_settled_to_a_lower_form_which_the_rates_do_not_use_eV": {"r²SCAN+rVV10": -0.63, "rev-vdW-DF2": -0.52, "optB88-vdW": -0.6, "HSE06-D3(BJ)": -0.65, "ωB97M-V": -0.71, "spread": "0.19 eV (30%)"}, "desorption_barrier_of_the_by_product_eV": {"r²SCAN+rVV10": 0.4, "rev-vdW-DF2": 0.33, "optB88-vdW": 0.38, "HSE06-D3(BJ)": 0.36, "ωB97M-V": 0.32, "spread": "0.08 eV (20%)"}, "vibrations": "calculated", "log10_prefactor_per_second_at_500_C": 13.0}, "log10_rate_of_the_fastest_reaction_per_site_per_second": {"r²SCAN+rVV10": [3.8, 3.4, 3.0], "rev-vdW-DF2": [2.9, 2.6, 2.3], "optB88-vdW": [3.5, 3.1, 2.8], "HSE06-D3(BJ)": [3.5, 3.1, 2.8], "ωB97M-V": [3.1, 2.7, 2.4], "spread": [0.9, 0.8, 0.7]}}}, "comparison": {"about": "These are calculated steps on ideal slabs, and no forecast of whether or where a film grows, even where the methods agree. A rule that we built on such steps called 22 of 50 published cases of selective deposition rightly (44%), where always saying “no selectivity” gets 25. What follows comes from the same states as the rates above. The precursor's uptake is how often an empty site gains it for at least a second. Where the bound molecule stays that long, every collision is assumed to count, less any that a calculated saddle before that state turns back. Otherwise it's the collisions times the chance of its likeliest reaction that leaves its central atom there. It has a range where a product can fall back or carry that atom off, or where the whole molecule, if it ignored its neighbours, would fill most sites but leaves within a second, as the further step that uses that state up takes a second or no time. Where r²SCAN+rVV10 has a by-product leave within that second, its calculated exit is the further step, and gives no range.", "log10_of_the_precursor's_uptake_on_H-terminated Si(110)_over_that_on_SiO₂": {"r²SCAN+rVV10": ["-16.1 to -9.7", "-14.0 to -8.5", "-12.4 to -7.5"], "rev-vdW-DF2": ["-14.5 to -8.1", "-12.6 to -7.0", "-11.1 to -6.2"], "optB88-vdW": ["-15.0 to -8.2", "-13.0 to -7.1", "-11.5 to -6.2"], "HSE06-D3(BJ)": ["-15.1 to -8.5", "-13.1 to -7.4", "-11.6 to -6.5"], "ωB97M-V": ["-17.4 to -9.1", "-15.1 to -7.9", "-13.3 to -6.9"], "spread": [2.9, 2.5, 2.2]}, "at_500_C": "By r²SCAN+rVV10, on H-terminated Si(110) the precursor is taken up by reacting (Si–H* + BCl₃ → Si–BCl₂* + HCl), at under 10^-10 s⁻¹, or at about 10^-5 s⁻¹ if the product of another path (Si–H* + BCl₃ → Si–Cl* + BHCl₂), which can fall back or desorb, is used up at once. On H-terminated Si(110) every H is taken to stay, but some may leave as H₂ at this temperature, and the uptake at the freed atoms, which is left out, could be far faster and so overturn any lead of the other face's. On SiO₂ the precursor is taken up by reacting (O–H* + BCl₃ → O–BCl₂* + HCl), at about 10^3 s⁻¹. Its calculated uptake is at least tenfold faster on SiO₂ by all 5 methods."}}